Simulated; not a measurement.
{"formula": "Al2W3O12", "space_group": "Pbcn", "property": "the elastic constants, and the bulk, shear and Young's moduli", "method": {"name": "small strains, starting from the crystal as relaxed in r²SCAN", "program": "our DFT code", "run_in": "r²SCAN", "as_run": ["Our DFT code strained the relaxed crystal, in r²SCAN."], "by_quantity": ["bulk modulus: r²SCAN, Hill's mean"], "in_general": "The cell is strained slightly along each independent direction, its atoms are relaxed, and the elastic constants are read from the stresses, in the ground state's own method and magnetic order. The moduli are Hill's means for a dense polycrystal at 0 K. They say how a perfect crystal gives at first, and nothing of when it yields or breaks. Our DFT code, VASP or ABINIT gives the forces and stresses, and our own scripts fit the constants to them. Outside our DFT code they also relax the atoms, and they correct VASP's stress for its cutoff."}, "notes": ["Our DFT code strained the relaxed crystal, in r²SCAN."], "structure": {"cell": {"a": 12.607, "b": 9.075, "c": 9.159}, "sites": [["Al", "8d", 0.1195, 0.2503, 0.0346], ["W", "4c", 0, 0.524, 0.25], ["W", "8d", 0.1448, 0.103, 0.3805], ["O", "8d", 0.0209, 0.1815, 0.4263], ["O", "8d", 0.0642, 0.3651, 0.8817], ["O", "8d", 0.0961, 0.4099, 0.165], ["O", "8d", 0.1394, 0.0902, 0.9076], ["O", "8d", 0.1703, 0.1369, 0.193], ["O", "8d", 0.2444, 0.1818, 0.4922]], "relaxed_in": "r²SCAN", "starting_structure": "a calculated one from the Materials Project"}, "values": {"bulk_modulus_in_GPa": 54, "shear_modulus_in_GPa": 42, "Young's_modulus_in_GPa": 100}, "notes_on_the_results": {"notes": ["Elastic constants in GPa (atoms relaxed under strains of about 1%, x along a and y in the plane of a and b): C₁₁ = 87.3, C₁₂ = 16.4, C₁₃ = 12.2, C₂₂ = 144, C₂₃ = 44.7, C₃₃ = 131, C₄₄ = 52.5, C₅₅ = 35.4, C₆₆ = 31.7.", "A polycrystal, by Hill's mean: bulk modulus 54.1 GPa, shear modulus 42.1 GPa, Young's modulus 100 GPa, Poisson's ratio 0.19."]}, "run_times": {"this_calculation": ["Our DFT code, r²SCAN relaxation in a fixed cell for the elastic constants, 7 runs (68 atoms, 24 k-points): from 20 s (1 step) to 5.5 min (8 steps) on 16 vCPUs, summing to 13 min."]}}